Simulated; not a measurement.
{"formula": "Ca2MnTaO6", "space_group": "P-1", "property": "magnetic ground state among collinear orders", "method": {"name": "r²SCAN+U (U = 1.7 eV on Mn)", "program": "dft", "known_error": "On oxides and halides with a U in our tests, it told rightly whether a magnet has a net moment or is an antiferromagnet in 158 of 184, missed measured ordered moments by 0.3 μB on average, and gave an order to 10 of 11 that really have none. Its competing phases and elements may have used any of our builds. Put on one zero, their energies agreed within 0.13 meV per atom in nine of ten, but about one magnetic run in fifty ended in another state."}, "notes": ["The moments are spins alone, and a site's is that within a sphere whose radius is about 0.4 of its atom's shortest bond.", "A label such as Mn1 counts that element's sites, in the structure's order.", "The values with spin–orbit coupling rest on a further run, with no atom moved and the spins started along c. All the others leave it out.", "In our tests on oxides, the gap in r²SCAN with a U missed measured ones by 0.5 eV on average, and was about as often too wide as too narrow."], "caution": "Some of these results are doubtful; see the notes after them.", "values": {"magnetic_order": "antiferromagnetic", "kind_of_order_is_decided_in_this_method": true, "net_moment_μB_per_formula_unit": 0.0, "site_moments_μB": {"Mn1": [3.33, -3.33], "Mn2": [3.32, -3.32], "O2": [0.05, -0.05], "O3": [0.04, -0.04]}, "with_spin_orbit": {"sizes_of_spin_moments_μB": {"Mn": 3.32}}, "without_it_on_the_same_k_points": {"sizes_of_spin_moments_μB": {"Mn": 3.33}}, "list_of_orders": [{"order": "the ground state's order (spins opposed in half of the Mn1–Mn2 pairs at 5.36 Å, none of the Mn1–Mn1 pairs at 5.49 Å and half of the Mn1–Mn2 pairs at 5.55 Å)", "energy_meV_per_magnetic_atom": -5.3}, {"order": "spins opposed in half of the Mn1–Mn2 pairs at 5.36 Å, all of the Mn1–Mn1 pairs at 5.49 Å and half of the Mn1–Mn2 pairs at 5.55 Å", "energy_meV_per_magnetic_atom": -4.3}, {"order": "spins opposed in all of the Mn1–Mn2 pairs at 5.36 Å, all of the Mn1–Mn1 pairs at 5.49 Å and none of the Mn1–Mn2 pairs at 5.55 Å", "energy_meV_per_magnetic_atom": -4.0}, {"order": "parallel spins", "energy_meV_per_magnetic_atom": 0}]}, "structure": {"cell": {"a": 5.494, "b": 5.646, "c": 7.575, "alpha": 89.64, "beta": 89.79, "gamma": 85.92}, "sites": [["Ca", "2i", -0.0003, 0.4499, 0.7515], ["Ca", "2i", 0.4838, 0.0511, 0.2501], ["Mn", "1a", 0, 0, 0], ["Mn", "1h", 0.5, 0.5, 0.5], ["Ta", "1b", 0, 0, 0.5], ["Ta", "1e", 0.5, 0.5, 0], ["O", "2i", 0.0893, 0.0281, 0.7539], ["O", "2i", 0.1833, 0.2791, 0.4501], ["O", "2i", 0.2172, 0.3146, 0.0436], ["O", "2i", 0.2955, 0.8009, 0.0449], ["O", "2i", 0.3033, 0.7937, 0.4541], ["O", "2i", 0.4137, 0.5292, 0.7455]], "relaxed_in": "r²SCAN+U (U = 1.7 eV on Mn)", "starting_structure": "a guess, made by putting other elements into another crystal's structure, and relaxing or resizing it with learned potentials"}, "ground_state": {"method": "r²SCAN+U", "program": "dft", "energy_above_hull_meV_per_atom": 0}, "notes_on_the_results": {"notes": ["By their coarse meshes of k-points, the list's energies can be several meV off.", "Spins are opposed in half of the Mn1–Mn2 pairs at 5.36 Å and in none of the Mn1–Mn1 pairs at 5.49 Å. The spins form (010) layers 2.8 Å apart, two up and two down.", "This is the lowest state found from 12 collinear starts. The list's distances and energies, per Mn, are from rougher runs with fewer k-points, on the structure relaxed from parallel spins. With the full k-points, and relaxed only where that promised a gain, this state lies 5.3 meV per Mn below parallel spins. Relaxing this order promised next to no gain, so its structure is the one to which the parallel start relaxed. In rougher runs, whose k-points may differ, another magnetic order lies only 1.3 meV per Mn above the one that is given, and has a gap in r²SCAN+U that is about 0.4 eV narrower. The list leaves out further states, from −3.9 up.", "The electrons with a U may settle in several states, and this is the lowest that a search found in this cell."]}}